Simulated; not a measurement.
{"formula": "V14FeRu", "space_group": "P4/mmm", "property": "Bader charges", "method": {"name": "r²SCAN, with Bader's analysis of the density", "program": "our DFT code", "known_error": "In our tests on over 100 crystals, our DFT code's and VASP's mean charges of an element differed by 0.01 e in the median, and by about 0.3 e at most, in perchlorates, where our DFT code's match a calculation with all the electrons."}, "notes": ["Sites are numbered by element in the order of the structure's list, and are given only where an element's atoms differ by 0.05 e or more.", "A Bader charge is not an oxidation state: in a salt it's usually smaller, and in an alloy it also counts how the atoms share the space.", "Our own script averages the atoms' charges, and gives any maximum of the density on a bond between two like atoms of a non-metal or metalloid to those atoms.", "Electrons between the atoms, as in an electride, count as an atom's unless the density has a maximum there.", "The remaining notes are on the crystal's structure and ground state.", "r²SCAN puts the magnetic metals Cr, Fe and Co too low in energy beside many of their compounds, so one that has been made can seem unstable, most of all where that element is among its competing phases.", "r²SCAN can give a metal moments that are too large, or that the real one lacks, and can choose the wrong order."], "structure": {"cell": {"a": 5.909, "c": 5.965}, "sites": [["V", "1a", 0, 0, 0], ["V", "1c", 0.5, 0.5, 0], ["V", "2e", 0, 0.5, 0.5], ["V", "2f", 0, 0.5, 0], ["V", "8r", 0.2483, 0.2483, 0.2526], ["Fe", "1b", 0, 0, 0.5], ["Ru", "1d", 0.5, 0.5, 0.5]], "relaxed_in": "r²SCAN", "starting_structure": "a calculated one from the Alexandria database"}, "values": {"mean_charges_e": {"V": 0.22, "Fe": -1.22, "Ru": -1.83}, "charges_of_unlike_sites_e": {"V1": 0.04, "V2": 0.14, "V3": 0.23, "V4": 0.05, "V5": 0.29}, "mean_basin_volumes_Å3": {"V": 12.3, "Fe": 15.9, "Ru": 19.8}}, "ground_state": {"method": "r²SCAN", "program": "our DFT code", "energy_above_hull_meV_per_atom": 14, "magnetic_order": "ferrimagnetic"}, "run_times": {"this_property": ["Our DFT code, r²SCAN single point with Bader charges (16 atoms, 1,008 k-points, spin-polarised): 2.4 min on 16 vCPUs (AMD EPYC)."]}}